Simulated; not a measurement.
{"formula": "BaB2H6", "space_group": "R3m", "property": "orbital make-up of the electronic states", "method": {"name": "r²SCAN+rVV10, with Löwdin's projections of the states", "program": "our DFT code", "known_error": "In our tests on 61 crystals, our DFT code and VASP agreed within 0.05 eV on a centre and 1 point on a share nine times in ten, but another choice of orbitals often changes a share by 10 to 60% of itself, and typically moves a centre by 0.1 eV, or by 0.3 for an early metal's d and 0.7 for a metal's p."}, "notes": ["Our DFT code projects the states on free atoms' orbitals, made orthogonal by Löwdin's method, and our own script averages over energy, so counts and shares are approximate.", "A shell's centre is the mean energy of the middle 80% of its filled states, over all its element's atoms, and its marks are the means around their 10% and 90% points. Its count includes its share of the bonds, so a formally empty shell has one too.", "Energies are from the valence-band top, and states are counted down to −12 eV, or −17 for Ba 5p and B 2p. A shell may have gaps between its marks, so its centre is a mean and needn't be a level. Weight in a distant band can pull a mark far out, and the centre too.", "The shares of the highest filled and the lowest empty state are means over any states that are degenerate with them. Those within 0.3 eV can differ, since a flatter band nearby can outweigh that state.", "The rest of the states lies in shells that aren't named, such as most elements' outer s, or in no orbital, as between the atoms. Most metals' empty p shells aren't projected on, so their neighbours' counts and shares take in part of that weight.", "The empty d shell of Ba is projected on for the shares, and not for the counts.", "The d shell of Ba is wide enough to take in part of the neighbours' states, so its weight in the filled states can be too high.", "These states are calculated without spin–orbit coupling, which would split Ba 5p.", "The remaining notes are on the crystal's structure and ground state.", "The gap in r²SCAN+rVV10 is typically 20 to 30% too narrow, by our tests."], "structure": {"cell": {"a": 4.87, "c": 14.55}, "sites": [["Ba", "3a", 0, 0, 0], ["B", "3a", 0, 0, 0.2649], ["B", "3a", 0, 0, 0.3888], ["H", "9b", 0.1348, 0.8652, 0.2323], ["H", "9b", 0.1343, 0.8657, 0.4227]], "relaxed_in": "r²SCAN+rVV10", "starting_structure": "a calculated one from the Alexandria database"}, "values": {"filled_shells": {"Ba 5p": {"electrons_per_atom": 6.0, "centre_eV": -11.84, "lower_mark_eV": -12.2, "upper_mark_eV": -9.6}, "B 2p": {"electrons_per_atom": 2.9, "centre_eV": -2.06, "lower_mark_eV": -5.3, "upper_mark_eV": -0.3}, "H 1s": {"electrons_per_atom": 1.0, "centre_eV": -3.45, "lower_mark_eV": -7.5, "upper_mark_eV": -1.2}}, "shares_within_0.3_eV_of_the_valence_band_top_percent": {"B 2p": 77, "H 1s": 18, "Ba 5d": 2, "the rest": 3}, "shares_within_0.3_eV_of_the_conduction_band_bottom_percent": {"Ba 5d": 77, "B 2p": 14, "H 1s": 4, "the rest": 5}, "shares_of_the_highest_filled_state_percent": {"B 2p": 78, "H 1s": 18, "Ba 5d": 2, "the rest": 2}, "shares_of_the_lowest_empty_state_percent": {"Ba 5d": 82, "B 2p": 13, "H 1s": 3, "the rest": 3}}, "ground_state": {"method": "r²SCAN+rVV10", "program": "our DFT code", "energy_above_hull_meV_per_atom": 40, "magnetic_order": "none"}, "notes_on_the_results": {"notes": ["The highest energy at which Ba 5p holds most of the states is −11.66 eV, and the next band begins 2.85 eV above that."]}, "run_times": {"this_property": ["Our DFT code, r²SCAN+rVV10 single point with density of states, 2 runs (9 atoms, 6×6×6 k-mesh, 14×14×14 k-mesh for the density of states): 14 s each on 16 vCPUs (Intel Xeon).", "Of these, the runs added for the analysis of the shells (methods run: r²SCAN+rVV10) used 3.7 vCPU-minutes.", "Of these, the runs added for the analysis of the band edges (methods run: r²SCAN+rVV10) used 3.7 vCPU-minutes.", "A calculation may also rest on runs that weren't added for it."]}}